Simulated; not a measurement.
{"formula": "C6H6O6U", "space_group": "Pnnm", "property": "orbital make-up of the electronic states", "method": {"name": "r²SCAN+rVV10, with Löwdin's projections of the states", "program": "our DFT code", "known_error": "In our tests on 61 crystals, our DFT code and VASP agreed within 0.05 eV on a centre and 1 point on a share nine times in ten, but another choice of orbitals often changes a share by 10 to 60% of itself, and typically moves a centre by 0.1 eV, or by 0.3 for an early metal's d and 0.7 for a metal's p."}, "notes": ["Our DFT code projects the states on free atoms' orbitals, made orthogonal by Löwdin's method, and our own script averages over energy, so counts and shares are approximate.", "A shell's centre is the mean energy of the middle 80% of its filled states, over all its element's atoms, and its marks are the means around their 10% and 90% points. Its count includes its share of the bonds, so a formally empty shell has one too.", "What a shell has below the lowest energy that is counted, as in the 2s bands of N, O and F, is left out, so its count can be short.", "Energies are from the valence-band top, and states are counted down to −12 eV. A shell may have gaps between its marks, so its centre is a mean and needn't be a level. Weight in a distant band can pull a mark far out, and the centre too.", "In reality the 5f states of U are much changed by spin–orbit coupling and by correlation, which are left out, so their figures are only a rough guide.", "The shares of the highest filled and the lowest empty state are means over any states that are degenerate with them. Those within 0.3 eV can differ, since a flatter band nearby can outweigh that state.", "The rest of the states lies in shells that aren't named, such as most elements' outer s, or in no orbital, as between the atoms. Most metals' empty p shells aren't projected on, so their neighbours' counts and shares take in part of that weight.", "The d shell of U is wide enough to take in part of the neighbours' states, so its weight in the filled states can be too high.", "The remaining notes are on the crystal's structure and ground state.", "The gap in r²SCAN+rVV10 is typically 20 to 30% too narrow, by our tests.", "With spin–orbit coupling a gap in r²SCAN+rVV10 is usually too narrow, so it needn't be nearer the real one than the gap without."], "caution": "The crystal's structure or ground state is in some doubt; see the notes after the results.", "structure": {"cell": {"a": 9.785, "b": 13.15, "c": 6.594}, "sites": [["U", "4g", 0.2167, 0.0249, 0], ["H", "4g", 0.0821, 0.3854, 0], ["H", "4g", 0.0969, 0.5654, 0], ["H", "4g", 0.1826, 0.742, 0], ["H", "4g", 0.3194, 0.2989, 0], ["H", "4g", 0.3671, 0.6909, 0], ["H", "4g", 0.4288, 0.414, 0], ["C", "4g", 0.0177, 0.1892, 0], ["C", "4g", 0.0272, 0.6291, 0], ["C", "4g", 0.0748, 0.7239, 0], ["C", "4g", 0.4208, 0.3319, 0], ["C", "4g", 0.4673, 0.7258, 0], ["C", "4g", 0.4702, 0.8377, 0], ["O", "4g", 0.0298, 0.9021, 0], ["O", "4g", 0.1456, 0.2002, 0], ["O", "4g", 0.3554, 0.8829, 0], ["O", "4g", 0.4182, 0.114, 0], ["O", "8h", 0.2139, 0.0251, 0.2687]], "relaxed_in": "r²SCAN+rVV10", "starting_structure": "a measured one from the Crystallography Open Database"}, "values": {"filled_shells": {"U 6d": {"electrons_per_atom": 1.7, "centre_eV": -3.4, "lower_mark_eV": -6.8, "upper_mark_eV": -1.6}, "U 5f": {"electrons_per_atom": 2.6, "centre_eV": -1.49, "lower_mark_eV": -4.0, "upper_mark_eV": -0.3}, "H 1s": {"electrons_per_atom": 0.7, "centre_eV": -4.72, "lower_mark_eV": -9.1, "upper_mark_eV": -2.1}, "C 2p": {"electrons_per_atom": 2.6, "centre_eV": -3.78, "lower_mark_eV": -8.0, "upper_mark_eV": -0.3}, "O 2p": {"electrons_per_atom": 4.5, "centre_eV": -2.6, "lower_mark_eV": -6.5, "upper_mark_eV": -0.6}}, "shares_within_0.3_eV_of_the_valence_band_top_percent": {"C 2p": 58, "O 2p": 27, "U 5f": 12, "the rest": 4}, "shares_within_0.3_eV_of_the_conduction_band_bottom_percent": {"U 5f": 95, "O 2p": 3, "C 2p": 1, "the rest": 1}, "shares_of_the_highest_filled_state_percent": {"C 2p": 70, "O 2p": 17, "U 5f": 11, "the rest": 3}, "shares_of_the_lowest_empty_state_percent": {"U 5f": 93, "C 2p": 7}}, "ground_state": {"method": "r²SCAN+rVV10", "program": "our DFT code", "energy_above_hull_meV_per_atom": 230, "magnetic_order": "none"}, "notes_on_the_results": {"notes": ["The remaining notes are on the crystal's structure and ground state.", "Its volume ends 7% smaller and its cell's c ends 7% shorter than in the measured structure from which it began. The calculation leaves out thermal and zero-point expansion.", "The ground state's band edges weren't searched for again with spin–orbit coupling, so its gap with that may be too wide."]}, "run_times": {"this_property": ["Our DFT code, r²SCAN+rVV10 single point with density of states (76 atoms, 36 k-points, 270-point k-mesh for the density of states): 8.6 min on 16 vCPUs (Intel Xeon)."]}}